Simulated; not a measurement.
{"formula": "Pt2SbTe", "space_group": "R3m", "property": "Mössbauer parameters", "of": {"nucleus": "121Sb"}, "method": {"name": "r²SCAN+rVV10", "program": "dft", "known_error": "In our tests its isomer shifts missed 16 measured ones by 0.5 mm/s on average, and its quadrupole couplings missed 83 measured ones of various elements, three of them Sb's, by 10% in the median."}, "notes": ["The parameters are for atoms at rest. Velocities are for the γ ray of 37.13 keV. The coupling is eQVzz, for the ground level's tabulated quadrupole moment Q of −543 mb (Stone, IAEA, INDC(NDS)-0833, 2021).", "The isomer shift is against InSb, from the density at the nucleus by a straight line that is fitted to the measured shifts of 16 sites. In our tests that line put InSb itself at +0.47 mm/s, and not at zero. How well it ranks similar crystals hasn't been tested.", "Spin–orbit coupling is left out, which can move the gradients at and beside Pt, Sb and Te. In our tests it moved some heavy elements' by next to nothing, and Bi's in Bi₂Se₃ by over half."], "values": {"sites": {"Sb": {"isomer_shift_mm_per_s": -1.53, "quadrupole_coupling_mm_per_s": -2.36, "Vzz_1e21_V_per_m2": 5.39, "asymmetry": 0, "Vzz_axis": "along c"}}}, "structure": {"cell": {"a": 3.958, "c": 19.856}, "sites": [["Pt", "3a", 0, 0, 0], ["Pt", "3a", 0, 0, 0.2588], ["Sb", "3a", 0, 0, 0.5308], ["Te", "3a", 0, 0, 0.7305]], "relaxed_in": "r²SCAN+rVV10", "starting_structure": "a calculated one from the Alexandria database"}, "ground_state": {"method": "r²SCAN+rVV10", "program": "dft", "energy_above_hull_meV_per_atom": 78, "magnetic_order": "none"}, "notes_on_the_results": {"notes": ["By Löwdin's projections, Sb's valence shell holds 1.79 s and 3.16 p electrons, of which the p orbital along the axis of Vzz holds 1.06 electrons, and the two across it 1.05 each on average. These counts move charge from anions to cations, so they compare only between sites with like neighbours, and to about 0.03 electron. In our tests an imbalance of under 0.2 electron followed the gradient poorly. In a few test crystals an s electron was worth about −19 mm/s of shift, and a p electron +1."]}, "run_times": {"this_property": ["r²SCAN+rVV10 single point with electric field gradients, 2 runs (4 atoms): 10 s (5,324 k-points) and 27 s (10,976 k-points) on 16 vCPUs (AMD EPYC).", "r²SCAN+rVV10 single point (4 atoms, 2,704 k-points): 43 s on 4 vCPUs (AMD EPYC).", "Together these used 13 vCPU-minutes."]}}